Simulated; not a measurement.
{"material": "amorphous As₃₈Ge₁₃Se₄₉", "family": "selector and phase-change alloys", "design": {"base": "Se", "second": "As", "second_percent": 38, "third": "Ge", "third_percent": 13, "fourth": null, "fourth_percent": 0}, "nominal_atomic_percent": {"As": 38.0, "Ge": 13.0, "Se": 49.0}, "method": "One cell of this glass, which learned potentials quenched from the melt and DFT then relaxed. One cell's values scatter about the glass's. The melts were cooled under a load, which was chosen to bring six trial glasses near their measured densities. So fast a quench leaves more disorder than a real glass has, and the composition may really crystallise or unmix. VASP then calculated the cells in r²SCAN+rVV10 at one k-point, without spin. A cell counts as relaxed if no force is over 0.15 eV/Å. A learned potential proposes how the ions follow a strain or a field, and directions in which it slides are pinned. That can leave one cell's modulus a fifth too high. The moduli are Voigt's averages, an upper bound. Neighbours are counted within 0.4 Å of the sum of their covalent radii but not across four-membered rings, and their means are over the atoms. The mean bond length averages each kind of bond's median. The formation energy is from the elements' crystals and molecules, whose runs had their own cutoff and k-meshes, with no correction. The electrons' responses are plain r²SCAN's. The spectrum is of independent electrons on a finer mesh, with the empty bands raised by HSE06's shift. Tauc's line is fitted where α is 100,000 to 400,000 per cm. The index is at 1550 nm, from that spectrum alone. The index leaves out the defects' absorption, below the Tauc gap or under 0.25 eV in r²SCAN. A nearly gapless cell's index can be a fifth from the others'.", "check_against_measurements": {"summary": "Against measurements on chalcogenide films and glasses, this method's mean error, and its root-mean-square error in a change, were: density 3% low and 4% (32 cases, and 1 with no value); Young's modulus 14% low and 20% (32 cases); index 7% high and 11% (18 cases); dielectric constant κ 4% high and 24% (8 cases, and 2 with no value); Tauc gap 22% low and 29% (27 cases). Over amorphous materials of all sorts, they were 1% high and 2% for 50 bond lengths, and 1% high and 13% for 53 coordination numbers. Between like materials the Tauc gap did no better than predicting no change. There were too few cases to judge dielectric constant κ. No formation energy or thermal conductivity was compared.", "properties": {"density": {"bar": "met", "least_change_taken_as_resolved": "10%"}, "Young's modulus": {"bar": "missed, with an error in a change of 20%, against a bar of 13% and 44% for predicting no change", "least_change_taken_as_resolved": "22%"}, "refractive index": {"bar": "missed, with an error in a change of 11%, against a bar of 3.5% and 22% for predicting no change", "least_change_taken_as_resolved": "13%"}, "mean bond length": {"bar": "missed, with an error in a change of 2.7% among films, against a bar of 2% and 22% for predicting no change", "least_change_taken_as_resolved": "4%"}, "mean coordination number": {"bar": "missed, with an error in a change of 13% (15% among films), against a bar of 10% and 69% for predicting no change", "least_change_taken_as_resolved": "17%"}}, "failed": {"Tauc gap, between like materials": "an error in a change of 29%, against a bar of 9% and 24% for predicting no change"}}, "atoms_in_the_cell": {"As": 38, "Ge": 13, "Se": 49}, "density_g_per_cm3": 4.455, "youngs_modulus_gpa": 16.464, "mean_coordination": 2.66, "mean_bond_length_angstrom": 2.429, "formation_energy_ev_per_atom": -0.062, "static_dielectric_constant": 11.271, "refractive_index": 2.91, "tauc_gap_ev": 1.434, "bulk_modulus_gpa": 15.3, "shear_modulus_gpa": 6.233, "electronic_dielectric_constant": 7.926, "hse06_gap_between_levels_at_gamma_ev": 1.585, "failures": [], "structure_from_the_learned_potential": {"cubic_cell_side_angstrom": 14.169, "positions_angstrom": {"As": [[12.796, 12.314, 12.377], [7.861, 2.345, 9.053], [13.177, 6.377, 11.314], [5.357, 7.885, 4.275], [2.992, 9.823, 14.028], [0.775, 11.634, 4.531], [1.195, 3.517, 4.194], [9.692, 5.175, 12.934], [11.173, 0.722, 9.401], [10.332, 12.261, 11.892], [5.539, 2.213, 9.953], [14.062, 9.368, 9.73], [10.584, 3.156, 4.075], [8.36, 2.669, 1.504], [1.25, 0.762, 12.64], [12.634, 13.494, 6.58], [1.186, 0.705, 8.523], [9.916, 13.502, 3.047], [1.664, 6.47, 1.69], [13.14, 11.686, 9.978], [2.968, 4.753, 2.967], [0.642, 8.257, 11.876], [13.751, 8.448, 6.2], [8.759, 0.118, 9.628], [2.326, 12.534, 2.786], [0.714, 4.211, 13.2], [8.599, 1.347, 3.553], [8.537, 13.673, 7.177], [13.673, 3.883, 2.398], [11.999, 8.045, 9.9], [4.62, 0.777, 4.439], [6.945, 6.77, 8.118], [12.327, 6.973, 7.669], [5.685, 10.94, 9.661], [7.196, 5.832, 5.813], [7.787, 12.218, 3.582], [6.187, 0.519, 2.585], [12.996, 0.447, 11.456]], "Ge": [[3.362, 8.27, 1.804], [3.937, 5.915, 4.916], [0.75, 10.489, 0.771], [6.364, 2.295, 12.273], [3.928, 8.024, 9.882], [6.401, 5.592, 11.318], [10.433, 2.991, 12.044], [10.054, 6.915, 6.631], [4.516, 12.962, 12.634], [10.361, 9.649, 4.369], [0.509, 5.327, 5.671], [3.739, 13.455, 7.295], [9.494, 11.015, 0.856]], "Se": [[4.235, 11.738, 0.515], [5.541, 7.284, 1.941], [3.307, 9.172, 3.995], [13.192, 4.778, 7.538], [13.256, 9.472, 13.66], [13.455, 6.917, 4.393], [1.587, 12.581, 7.801], [1.986, 2.833, 11.655], [9.442, 4.574, 2.498], [9.706, 13.368, 0.65], [3.169, 1.583, 7.378], [7.302, 1.543, 6.829], [2.443, 5.882, 13.666], [11.645, 6.539, 13.192], [12.147, 1.825, 13.239], [10.751, 11.415, 9.643], [8.543, 10.795, 5.351], [5.385, 13.226, 8.977], [2.489, 0.687, 3.24], [3.383, 10.323, 10.104], [8.614, 1.424, 12.376], [10.546, 0.499, 6.157], [8.737, 5.714, 10.773], [0.308, 9.781, 3.048], [5.055, 4.531, 9.656], [2.494, 13.363, 11.316], [11.142, 3.067, 9.773], [7.406, 10.619, 1.848], [8.712, 8.438, 7.844], [9.721, 10.118, 12.846], [11.264, 10.176, 2.241], [4.651, 12.678, 5.245], [1.067, 2.764, 0.937], [5.607, 7.81, 11.585], [9.159, 4.72, 6.781], [13.133, 13.145, 4.238], [2.047, 6.697, 10.064], [2.392, 6.309, 6.707], [6.418, 11.78, 11.782], [5.431, 4.241, 5.855], [12.21, 1.998, 2.744], [5.116, 0.833, 13.715], [6.099, 4.397, 13.341], [5.024, 8.122, 7.702], [6.028, 2.888, 2.122], [0.661, 12.848, 1.033], [13.731, 1.468, 6.919], [11.92, 10.04, 6.162], [9.919, 7.334, 4.3]]}}, "structure_relaxed_by_dft": {"cubic_cell_side_angstrom": 14.187, "positions_angstrom": {"As": [[12.88, 12.45, 12.157], [7.918, 2.354, 9.151], [13.316, 6.419, 11.399], [5.357, 7.796, 4.189], [3.07, 9.997, 14.025], [0.593, 11.831, 4.455], [0.897, 3.771, 3.992], [9.836, 5.235, 13.049], [11.299, 0.882, 9.343], [10.405, 12.198, 11.835], [5.639, 2.166, 10.112], [14.122, 9.376, 9.714], [11.47, 3.474, 4.094], [8.569, 2.154, 2.107], [1.423, 1.099, 12.553], [12.449, 13.668, 6.376], [1.027, 0.635, 8.507], [9.242, 12.78, 3.12], [1.517, 6.658, 1.593], [13.145, 11.709, 9.796], [2.794, 4.856, 2.825], [0.704, 8.33, 11.913], [13.517, 8.691, 6.281], [8.911, 0.118, 9.576], [2.232, 12.787, 2.819], [0.923, 4.148, 13.298], [7.959, 0.544, 3.918], [8.684, 13.823, 7.101], [13.169, 4.291, 2.447], [12.054, 8.08, 10.01], [4.361, 0.919, 4.647], [6.894, 6.867, 8.207], [12.276, 7.011, 7.732], [5.796, 10.93, 9.862], [7.147, 5.83, 5.924], [7.142, 11.421, 3.155], [5.804, 0.452, 2.694], [12.93, 0.557, 11.198]], "Ge": [[3.29, 8.385, 1.749], [3.898, 5.875, 4.839], [0.83, 10.717, 0.692], [6.589, 2.327, 12.371], [3.951, 8.096, 9.973], [6.532, 5.629, 11.414], [10.572, 3.096, 12.057], [10.013, 6.865, 6.737], [4.818, 13.064, 12.836], [10.122, 9.483, 4.31], [0.46, 5.538, 5.587], [3.775, 13.436, 7.526], [9.503, 10.712, 0.671]], "Se": [[4.324, 11.854, 0.677], [5.348, 7.143, 1.844], [3.384, 9.227, 3.972], [13.241, 4.872, 7.476], [13.347, 9.592, 13.675], [13.488, 7.239, 4.394], [1.658, 12.504, 8.077], [1.673, 3.149, 11.232], [9.366, 4.186, 3.135], [9.431, 13.095, 0.728], [3.151, 1.542, 7.673], [7.294, 1.592, 6.902], [2.451, 6.053, 13.632], [11.808, 6.574, 13.306], [12.261, 1.81, 13.162], [10.733, 11.441, 9.546], [8.045, 10.339, 5.112], [5.668, 13.16, 8.946], [2.244, 0.89, 3.485], [3.475, 10.407, 10.344], [8.838, 1.513, 12.519], [10.519, 0.873, 6.01], [8.887, 5.937, 10.927], [0.381, 9.976, 2.965], [5.217, 4.514, 9.767], [2.923, 13.567, 11.515], [11.194, 3.229, 9.753], [7.424, 9.867, 1.356], [8.737, 8.466, 7.914], [9.954, 9.964, 12.658], [11.174, 9.902, 2.206], [4.504, 12.814, 5.338], [2.04, 2.357, 0.344], [5.616, 7.812, 11.688], [9.076, 4.692, 6.943], [12.798, 13.114, 4.05], [2.077, 6.758, 10.062], [2.396, 6.34, 6.64], [6.635, 11.793, 11.934], [5.37, 4.234, 5.907], [12.381, 2.026, 2.433], [5.566, 0.835, 13.929], [6.301, 4.435, 13.448], [4.983, 8.225, 7.766], [6.243, 2.811, 2.249], [0.693, 13.089, 0.933], [14.009, 1.324, 6.529], [11.607, 10.145, 6.107], [9.965, 7.133, 4.381]]}}, "run_times": ["melt and quench on a learned NEP in LAMMPS, and an anneal on PET-MAD-S 1.6, 6 runs (100 atoms): 916 to 1,405 s each on 4 vCPUs (AMD EPYC).", "r²SCAN+rVV10 relaxation in VASP, 6 runs (100 atoms): 507 to 1,297 s each on 16 vCPUs (AMD EPYC).", "r²SCAN response to a field in VASP, 4 runs (100 atoms): 1,779 to 2,927 s each on 16 vCPUs (AMD EPYC).", "r²SCAN+rVV10 force constants in VASP, 4 runs (100 atoms): 443 to 632 s each on 16 vCPUs (AMD EPYC, Intel Xeon).", "r²SCAN+rVV10 elastic constants in VASP, 6 runs (100 atoms): 729 to 986 s each on 16 vCPUs (AMD EPYC, Intel Xeon).", "HSE06 levels in VASP, 4 runs (100 atoms): 182 to 375 s each on 16 vCPUs (AMD EPYC).", "r²SCAN optical spectrum in VASP, 4 runs (100 atoms): 361 to 539 s each on 16 vCPUs (AMD EPYC, Intel Xeon)."]}